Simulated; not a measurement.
{"formula": "Dy2O3", "space_group": "Ia-3", "property": "relaxed structure and ground state", "method": {"name": "PBE+D3", "program": "our DFT code", "in_general": "The crystal is relaxed with density functional theory in our DFT code, a plane-wave PAW code, using PBE+D3, with spin. That is PBE, a GGA functional, with the D3(BJ) correction for dispersion forces. DFT starts from a learned potential's guess (PET-MAD or PET-OMat) where that lies near the starting structure, and from the starting structure too where the guess goes far. A few collinear magnetic orders are tried wherever a moment survives, and the relaxation keeps the starting symmetry unless such an order lowers it. All this is at 0 K, for perfectly ordered crystals, without zero-point energy, spin–orbit coupling or a Hubbard U.", "caveats": ["Holding 4f in the core can leave false steps in formation energy against La and Lu, which keep it in the valence. We haven't measured them in PBE+D3. A frozen 4f shell overstates the lanthanides' contraction. In our r²SCAN tests against measured cells, insulators' volumes were typically 2% too large with Pr or Nd and 1 to 2% too small with Dy to Tm, against 0.5% too large with Y, La or Lu.", "Our PAW files hold the 4f electrons of Dy in the core, as those of a trivalent ion, so its 4f moments and levels are left out unless a method treats that shell by name."]}, "notes": ["Dy is calculated as trivalent, with its 4f electrons held in the core, so their moment and levels are left out. Its PAW file is pslibrary's, regenerated by Quantum ESPRESSO 7.5's atomic code with an added f projector that was set by agreement with VASP.", "Holding 4f in the core can leave false steps in formation energy against La and Lu, which keep it in the valence. We haven't measured them in PBE+D3. A frozen 4f shell overstates the lanthanides' contraction. In our r²SCAN tests against measured cells, insulators' volumes were typically 2% too large with Pr or Nd and 1 to 2% too small with Dy to Tm, against 0.5% too large with Y, La or Lu."], "structure": {"cell": {"a": 10.606}, "sites": [["Dy", "8a", 0, 0, 0], ["Dy", "24d", 0.2823, 0, 0.25], ["O", "48e", 0.0986, 0.1414, 0.6293]], "relaxed_in": "PBE+D3", "starting_structure": "a calculated one from the Materials Project", "before_relaxation": {"space_group": "Ia-3", "cell": {"a": 10.665}, "sites": [["Dy", "8a", 0, 0, 0], ["Dy", "24d", 0.2821, 0, 0.25], ["O", "48e", 0.0989, 0.1411, 0.6293]]}}, "values": {"volume_Å3_per_atom": 14.91, "density_g_per_cm3": 8.31, "formation_energy_eV_per_atom": -3.646, "band_gap_eV": 3.99, "least_direct_gap_eV": 4.02, "magnetic_order_without_4f_moments": "none"}, "notes_on_the_results": {"notes": ["Relaxed Dy₂O₃: space group Ia-3, 40 atoms in the primitive cell, 14.91 Å³ per atom, 8.31 g/cm³", "Neighbours: Dy1 has 6 O at 2.29 Å [DyO₆ octahedron, angles 80 to 100°]. Dy2 has 6 O (2 at 2.25, 2 at 2.26 and 2 at 2.34 Å). O has 4 Dy at 2.25 to 2.34 Å. The shortest Dy–Dy distance is 3.52 Å.", "Formation energy: −3.646 eV per atom, from hcp Dy (space group P6_3/mmc) and O₂ molecules.", "Magnetism: no moments survive from a start with parallel spins. Dy's 4f moment is left out, since its 4f electrons are held in the core.", "Band gap (PBE+D3): 3.99 eV, indirect, from a point near k = (0.4, 0, 0) to Γ. At their nearest, the two edges' k-points lie 0.24 Å⁻¹ apart. The least direct gap is 4.02 eV, at Γ. Here k is in the reciprocal axes of the conventional cell."]}, "run_times": {"this_calculation": ["The learned potential PET-OMat, first guess at the structure, which DFT may not use (40 atoms): 10 s on 4 vCPUs (Intel Xeon).", "Our DFT code, PBE+D3 single point, 2 runs (40 atoms): 14 s (4×4×4 k-mesh) and 21 s (3×3×3 k-mesh, spin-polarised) on 4 vCPUs (AMD EPYC).", "Our DFT code, PBE+D3 relaxation (40 atoms, 3×3×3 k-mesh, 5 steps): 16 s on 16 vCPUs (AMD EPYC).", "Our DFT code, PBE+D3 single point with band energies (40 atoms, 3×3×3 k-mesh, bands at 26 k-points): 10 s on 16 vCPUs (AMD EPYC).", "Our DFT code, PBE+D3 single point with band energies (40 atoms, 3×3×3 k-mesh, bands at 12 k-points): 21 s on 4 vCPUs (AMD EPYC).", "s-dftd3, D3 dispersion energies at several volumes (40 atoms): 1 s on 4 vCPUs (Intel Xeon).", "Together these used 11 vCPU-minutes."]}}